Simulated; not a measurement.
{"material": "amorphous SiO₂/largely crystalline HfO₂ with an oxide layer of 75% Y and 25% Ti", "family": "dipole layers between amorphous silica and largely crystalline hafnia", "design": {"dopant": "Ti", "codopant": "Y", "share": 75}, "added_cations_1e14_per_cm2": {"Ti": 1.81, "Y": 5.44}, "method": "Learned potentials made this structure. NEP89 quenched the two films, and PET-MAD relaxed them, and then, with every mass set to 25 u, melted the middle of the stack at 5000 K, held it at 3200 K for 4.5 ps, cooled it to 1400 K in 9 ps and then to 100 K, and relaxed it. r²SCAN at 500 eV (PAW, Γ point, dipole correction) then relaxed it for up to 12 steps, towards 0.12 eV/Å. Atoms tagged 0 stayed where the potentials put them, and those tagged 2 moved as one body. The undoped stacks' and crystalline oxides' values were calculated beforehand in the DFT code, with the same PAW files. A threshold shift is the vacuum step of a blank, which is the same stack with a layer of HfO₂, less this stack's.", "check_against_measurements": "This method missed its check: for six elements, differences between mean shifts were 0.32 V off, where 0.25 was allowed and predicting no change gives 0.44. That supports a large change's direction, and not its size. The other quantities are unchecked. Measured with Ti alone, in other stacks: about +0.25 V for 1 nm of its oxide (Maeng et al., Applied Physics Letters 96, 082905, 2010). Measured with Y alone, in other stacks: −0.14 V for 0.1 nm of its oxide, and −0.22 V for 0.7 nm (Zheng et al., IEEE Transactions on Electron Devices, 2022).", "limits": "There is no silicon channel, gate metal or fixed charge, and the layer was put at the interface by hand. The potentials have no explicit long-range electrostatics. PET-MAD's energies favour large dipoles more than r²SCAN's do, so it probably exaggerates differences between layers. The slab's free faces can set its gap. The melt's height is fixed by an assumed volume for each oxide, which the added thickness mostly repeats.", "note": "This is one small glass. Its step scatters from glass to glass by 0.6 to 1.2 V, depending on the layer, so only the mean of many is a prediction. A state's shares are as the DFT code divides it among the atoms, and another division would give other shares.", "zero_of_the_shifts": "The blank only adds HfO₂ to HfO₂, which should shift nothing, yet its vacuum step lies 0.26 ± 0.05 V from that of the stack with no layer, for an unknown cause. So the zero of these shifts is unsure by about that much, and those from the blank were mostly more negative than the measured ones. This layer's mean shift is negative from the blank and positive from the stack with no layer, so the calculation doesn't show which way it moves a threshold.", "threshold_shift_of_all_cells_V": {"mean": -0.217, "standard_error": 0.07, "cells": 128, "mean_from_the_stack_with_no_layer": 0.047}, "r2SCAN": {"vacuum_step_hafnia_less_silica_eV": -1.4, "slab_gap_eV": 3.529, "highest_filled_state_shares": {"Si": 0.0, "O": 0.96, "Hf": 0.04, "Y": 0.0, "Ti": 0.0}, "lowest_empty_state_shares": {"Si": 0.0, "O": 0.19, "Hf": 0.05, "Y": 0.01, "Ti": 0.75}, "threshold_shift_V": -0.532, "largest_force_left_eV_per_angstrom": 0.104, "dopants": {"Ti": {"effective_coordination_number": 4.67, "oxygen_bond_angstrom": 1.897, "share_of_its_oxygens_on_Si": 0.2, "share_of_its_oxygens_on_Hf": 0.7}, "Y": {"effective_coordination_number": 5.24, "oxygen_bond_angstrom": 2.269, "share_of_its_oxygens_on_Si": 0.5, "share_of_its_oxygens_on_Hf": 0.54}}, "Si_O_Si_bridges": 42, "oxygens_on_one_Si": 13, "O_O_bonds": 0}, "structure_from_the_learned_potentials": {"cell_angstrom": [10.5, 10.5, 29.0], "elements": "Si O O O O Si Si O O O Si O Si O O Si Si O Si Si O O O O O O O Si O O Si O O O O O O O Si O Si Si O O Si O Si O O O O Si O O O O Si O O O Si O O Si O O Si O O Si Si Si O Hf Hf O O O O O O O O Hf O Hf O O O O O Hf O Hf O Hf O O O O O Hf Hf O O Hf Hf O O O O O Hf Hf O O O O Hf Hf O O O O Hf Hf O O O O Hf Hf O O Hf Hf O Hf Hf O O O Hf O Y O Y O O O O Y O O Y Ti O O Ti O Y Y O O O", "tags": "000001011011011100101010101100101100001101100101011011011110000110100100221222121111112221212121122121112212111222111122122112111222222112212211111111111111111111111", "positions_angstrom": [[2.89, 8.423, 5.714], [7.888, 6.806, 6.063], [8.286, 2.009, 7.041], [9.665, 8.575, 5.566], [4.387, 8.602, 5.139], [8.656, 3.245, 12.02], [6.776, 9.222, 8.596], [4.223, 3.527, 9.668], [4.01, 4.29, 14.99], [8.072, 8.752, 7.732], [9.959, 9.932, 12.0], [2.968, 3.896, 17.506], [1.938, 3.24, 6.781], [7.104, 0.058, 9.487], [0.577, 5.959, 12.83], [8.558, 5.547, 9.848], [1.843, 8.073, 8.256], [3.144, 2.26, 6.302], [9.96, 6.911, 12.126], [1.388, 6.0, 6.256], [8.109, 1.828, 11.582], [4.971, 0.527, 5.549], [3.118, 7.425, 12.452], [1.742, 9.541, 5.357], [6.968, 5.764, 10.104], [8.966, 5.626, 8.251], [9.528, 6.639, 10.581], [1.05, 2.966, 11.973], [0.643, 9.047, 7.714], [0.4, 2.81, 6.477], [0.677, 1.114, 9.887], [2.182, 4.626, 6.018], [4.415, 6.733, 10.334], [5.832, 1.869, 10.552], [7.006, 9.18, 5.304], [5.868, 2.868, 5.994], [1.496, 6.551, 7.788], [10.315, 5.756, 5.959], [3.36, 7.87, 10.918], [6.423, 8.171, 9.726], [8.16, 8.385, 6.138], [7.206, 0.519, 11.11], [6.188, 7.171, 12.256], [10.125, 0.452, 6.087], [8.85, 5.644, 6.627], [2.346, 1.541, 9.89], [0.329, 9.528, 6.176], [2.135, 8.026, 9.834], [4.987, 1.571, 8.053], [0.15, 2.308, 10.802], [10.407, 8.414, 12.357], [9.874, 1.693, 7.058], [0.462, 10.257, 10.685], [4.061, 9.324, 11.053], [2.157, 7.042, 5.279], [8.778, 4.174, 10.692], [6.002, 6.933, 10.64], [2.042, 3.967, 11.075], [8.694, 6.458, 13.09], [5.635, 9.435, 7.469], [4.702, 1.822, 6.46], [6.578, 3.609, 8.355], [3.113, 8.473, 7.331], [3.644, 3.197, 16.092], [10.373, 0.319, 13.274], [1.97, 3.516, 8.366], [2.66, 3.221, 9.751], [10.328, 1.296, 8.543], [8.047, 4.34, 6.163], [5.523, 2.636, 9.178], [7.188, 3.207, 6.885], [5.518, 9.542, 5.856], [3.471, 2.132, 22.033], [10.47, 0.662, 23.426], [0.592, 6.641, 19.923], [6.966, 2.132, 22.038], [5.216, 4.619, 23.803], [5.222, 7.06, 23.854], [5.351, 8.458, 20.262], [5.222, 9.869, 23.799], [9.414, 3.635, 15.821], [9.373, 0.755, 19.667], [6.6, 1.664, 19.006], [3.552, 8.758, 19.345], [10.4, 7.17, 18.217], [10.382, 2.441, 19.439], [10.468, 4.66, 21.846], [10.465, 7.383, 22.041], [10.476, 9.911, 21.842], [1.163, 4.484, 14.872], [1.723, 9.866, 23.797], [4.126, 7.854, 16.345], [3.468, 4.66, 21.848], [3.2, 4.167, 19.53], [10.468, 2.134, 22.04], [6.992, 3.786, 19.399], [2.323, 5.882, 19.557], [3.469, 7.381, 22.044], [8.716, 4.619, 23.802], [7.359, 4.01, 17.472], [6.973, 7.379, 22.035], [5.591, 0.586, 17.367], [0.783, 3.533, 16.649], [2.478, 8.353, 17.608], [1.723, 1.808, 23.85], [3.471, 0.662, 23.424], [8.72, 5.666, 17.258], [8.715, 7.064, 23.861], [8.337, 8.598, 20.153], [4.122, 10.453, 18.625], [10.398, 4.452, 18.3], [3.475, 9.906, 21.843], [6.969, 5.913, 23.43], [8.717, 3.249, 22.328], [7.821, 7.484, 17.235], [0.344, 1.888, 17.632], [1.725, 3.024, 20.165], [7.282, 0.911, 16.084], [6.968, 0.664, 23.429], [8.718, 8.499, 22.326], [5.083, 3.739, 20.038], [1.716, 4.616, 23.802], [8.723, 9.872, 23.794], [4.999, 2.365, 16.49], [6.884, 7.656, 19.055], [1.718, 8.497, 22.326], [7.327, 8.471, 14.484], [1.664, 8.299, 20.218], [8.712, 3.282, 20.221], [5.216, 1.812, 23.856], [5.218, 3.251, 22.328], [5.222, 8.497, 22.327], [1.712, 7.058, 23.856], [6.969, 9.909, 21.845], [10.464, 5.912, 23.432], [7.615, 0.106, 19.917], [7.669, 5.796, 19.204], [1.72, 3.25, 22.326], [3.466, 5.911, 23.433], [6.989, 9.696, 18.195], [8.717, 1.812, 23.855], [6.97, 4.657, 21.847], [9.74, 5.019, 14.279], [4.906, 7.414, 18.11], [2.691, 5.776, 13.868], [7.71, 5.555, 15.306], [3.967, 0.873, 11.644], [10.146, 6.377, 15.867], [8.42, 9.912, 11.545], [6.051, 0.127, 12.238], [2.097, 2.059, 12.766], [5.053, 8.963, 13.306], [2.328, 7.244, 15.422], [5.095, 7.031, 14.719], [7.219, 3.048, 15.503], [6.989, 6.805, 14.07], [4.884, 9.623, 16.012], [2.357, 2.216, 15.772], [0.873, 7.751, 16.591], [3.453, 10.394, 13.54], [8.307, 9.433, 16.197], [1.666, 0.562, 14.42], [7.924, 3.759, 13.386], [10.209, 3.461, 12.787], [0.096, 9.233, 16.027]]}, "structure_after_r2SCAN": {"cell_angstrom": [10.5, 10.5, 29.0], "elements": "Si O O O O Si Si O O O Si O Si O O Si Si O Si Si O O O O O O O Si O O Si O O O O O O O Si O Si Si O O Si O Si O O O O Si O O O O Si O O O Si O O Si O O Si O O Si Si Si O Hf Hf O O O O O O O O Hf O Hf O O O O O Hf O Hf O Hf O O O O O Hf Hf O O Hf Hf O O O O O Hf Hf O O O O Hf Hf O O O O Hf Hf O O O O Hf Hf O O Hf Hf O Hf Hf O O O Hf O Y O Y O O O O Y O O Y Ti O O Ti O Y Y O O O", "tags": "000001011011011100101010101100101100001101100101011011011110000110100100221222121111112221212121122121112212111222111122122112111222222112212211111111111111111111111", "positions_angstrom": [[2.89, 8.423, 5.714], [7.888, 6.806, 6.063], [8.286, 2.009, 7.041], [9.665, 8.575, 5.566], [4.387, 8.602, 5.139], [8.69, 3.257, 11.894], [6.776, 9.222, 8.596], [4.231, 3.538, 9.661], [4.017, 4.233, 14.641], [8.072, 8.752, 7.732], [9.927, 9.982, 11.956], [3.04, 3.998, 17.209], [1.938, 3.24, 6.781], [7.078, 0.069, 9.457], [0.564, 5.988, 12.624], [8.548, 5.591, 9.816], [1.843, 8.073, 8.256], [3.144, 2.26, 6.302], [9.951, 6.991, 12.006], [1.388, 6.0, 6.256], [8.147, 1.85, 11.443], [4.971, 0.527, 5.549], [3.168, 7.492, 12.371], [1.742, 9.541, 5.357], [6.946, 5.71, 10.078], [8.966, 5.626, 8.251], [9.465, 6.766, 10.479], [1.069, 2.954, 11.949], [0.643, 9.047, 7.714], [0.4, 2.81, 6.477], [0.699, 1.124, 9.863], [2.182, 4.626, 6.018], [4.399, 6.753, 10.222], [5.846, 1.891, 10.54], [7.006, 9.18, 5.304], [5.868, 2.868, 5.994], [1.496, 6.551, 7.788], [10.315, 5.756, 5.959], [3.39, 7.918, 10.84], [6.47, 8.145, 9.704], [8.16, 8.385, 6.138], [7.186, 0.553, 11.06], [6.145, 7.144, 12.168], [10.125, 0.452, 6.087], [8.85, 5.644, 6.627], [2.362, 1.541, 9.859], [0.329, 9.528, 6.176], [2.11, 8.048, 9.831], [4.987, 1.571, 8.053], [0.183, 2.344, 10.744], [10.397, 8.476, 12.338], [9.874, 1.693, 7.058], [0.454, 10.281, 10.667], [4.108, 9.36, 10.929], [2.157, 7.042, 5.279], [8.876, 4.221, 10.608], [5.982, 6.901, 10.563], [2.079, 3.967, 11.081], [8.691, 6.512, 12.954], [5.635, 9.435, 7.469], [4.702, 1.822, 6.46], [6.578, 3.609, 8.355], [3.113, 8.473, 7.331], [3.654, 3.219, 15.817], [10.299, 0.404, 13.216], [1.97, 3.516, 8.366], [2.672, 3.225, 9.742], [10.328, 1.296, 8.543], [8.047, 4.34, 6.163], [5.524, 2.643, 9.166], [7.188, 3.207, 6.885], [5.518, 9.542, 5.856], [3.465, 2.294, 21.719], [10.464, 0.824, 23.112], [0.586, 6.771, 19.659], [6.961, 2.294, 21.724], [5.21, 4.782, 23.489], [5.216, 7.223, 23.54], [5.378, 8.662, 19.955], [5.217, 10.031, 23.486], [9.434, 3.663, 15.603], [9.315, 0.883, 19.388], [6.558, 1.734, 18.689], [3.541, 8.861, 19.072], [10.397, 7.262, 17.957], [10.385, 2.541, 19.18], [10.462, 4.822, 21.532], [10.459, 7.545, 21.727], [10.47, 10.073, 21.528], [1.188, 4.506, 14.644], [1.717, 10.028, 23.483], [4.118, 7.827, 16.144], [3.462, 4.823, 21.534], [3.205, 4.302, 19.227], [10.463, 2.297, 21.726], [6.969, 3.84, 19.116], [2.303, 6.004, 19.242], [3.463, 7.543, 21.73], [8.711, 4.782, 23.488], [7.376, 4.051, 17.216], [6.967, 7.541, 21.721], [5.582, 0.605, 17.046], [0.797, 3.569, 16.409], [2.479, 8.428, 17.349], [1.717, 1.97, 23.536], [3.466, 0.824, 23.111], [8.716, 5.717, 17.032], [8.709, 7.226, 23.547], [8.34, 8.7, 19.855], [4.09, 10.531, 18.289], [10.409, 4.508, 18.042], [3.469, 10.068, 21.529], [6.963, 6.075, 23.116], [8.711, 3.412, 22.014], [7.847, 7.555, 16.98], [0.375, 1.928, 17.408], [1.742, 3.161, 19.864], [7.295, 0.932, 15.8], [6.962, 0.826, 23.115], [8.712, 8.662, 22.012], [5.07, 3.845, 19.764], [1.71, 4.778, 23.488], [8.717, 10.034, 23.48], [5.018, 2.393, 16.191], [6.886, 7.741, 18.774], [1.712, 8.659, 22.012], [7.297, 8.496, 14.3], [1.652, 8.433, 19.924], [8.707, 3.407, 19.921], [5.211, 1.975, 23.542], [5.212, 3.414, 22.014], [5.216, 8.66, 22.013], [1.707, 7.22, 23.542], [6.964, 10.071, 21.531], [10.458, 6.074, 23.118], [7.578, 0.2, 19.596], [7.633, 5.868, 18.92], [1.714, 3.412, 22.012], [3.46, 6.073, 23.119], [6.987, 9.757, 17.879], [8.711, 1.974, 23.541], [6.964, 4.819, 21.533], [9.748, 5.064, 14.089], [4.889, 7.421, 17.913], [2.707, 5.749, 13.623], [7.728, 5.571, 15.127], [3.957, 0.884, 11.608], [10.171, 6.414, 15.645], [8.392, 9.933, 11.504], [6.054, 0.168, 12.215], [2.088, 2.006, 12.71], [5.071, 8.986, 13.239], [2.348, 7.188, 15.229], [5.127, 6.982, 14.595], [7.237, 3.07, 15.267], [6.976, 6.811, 13.924], [4.902, 9.582, 15.742], [2.365, 2.23, 15.584], [0.903, 7.78, 16.34], [3.414, 10.361, 13.442], [8.36, 9.498, 15.92], [1.629, 0.487, 14.36], [7.902, 3.818, 13.198], [10.206, 3.442, 12.722], [0.176, 9.286, 15.735]]}, "run_times": ["melt and quench of 2 cells with the learned potential PET-MAD, 64 runs (165 atoms): 2,120 to 9,281 s each on 4 vCPUs (AMD EPYC, Intel Xeon).", "r²SCAN relaxation, 128 runs (165 atoms): 113 to 1,138 s each on 16 vCPUs (AMD EPYC, Intel Xeon).", "HSE06 single point, 4 runs (165 atoms): 720 to 931 s each on 16 vCPUs (Intel Xeon)."]}